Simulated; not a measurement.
{"series": "Knocking atoms off α-quartz SiO₂(0001) with 9.7 F per nm², along the normal", "what_changes": "the kicked atoms", "about": "These values are gathered from the members' own records, and the series may have further members that aren't given here. A pair of members is compared in the methods that have both. The methods disagree on it if two put it in opposite orders, each by more than any stated margin, and it's otherwise too close to tell if one is within that margin. Signs are counted likewise. A percentage is null where the mean size is within the margin. Agreement between methods doesn't show that they're right.", "quantities": [{"quantity": "the least kick that takes it off, in eV", "methods_and_checks": ["Molecular dynamics in r²SCAN in VASP, on few k-points, with each threshold found to within 3%. Where surfaces are compared, each has one site, chosen for its few bonds to the host, and beside a foreign atom if any is. It needn't be the easiest site. A group's atoms all get the same velocity, and the threshold for a recoil of just one of them could be quite different. A sample was searched again in other functionals. Three thresholds in r²SCAN were checked against electron-beam damage. A threshold's largest part is the energy to free an atom, which was checked by 24 elements' cohesive energies, without zero-point or spin–orbit terms. In r²SCAN those are a mean of 0.36 eV (6%) off, and the differences between elements 0.51 eV (25%), of which 94% have the right sign. The three thresholds meet the marks that were set beforehand, and those differences miss theirs, of 20%. Neither check has a surface of this sort, so it's unchecked."], "members": [{"member": "F from atom 119, with 1 bond to Si", "r²SCAN": 8.48}, {"member": "O from atom 77, with 2 bonds to Si", "r²SCAN": 12.3}, {"member": "SiF₂ from atom 84, with 2 bonds to O", "note": "SiF₂O leaves. Its own record lists doubts.", "r²SCAN": 17.4}]}, {"quantity": "the frozen removal energy, in eV", "methods_and_checks": ["In VASP, on few k-points. The energy to take the kicked atoms far away with every atom frozen, theirs and the slab's, as single points on the r²SCAN structure. The slab and the free atoms are each neutral, and each the lowest that a few starting spins led to. The other methods start from r²SCAN's electronic states, and only rVV10 has long-range dispersion. Nothing relaxes, so it's more than a desorption energy. It can't be measured."], "members": [{"member": "F from atom 119, with 1 bond to Si", "r²SCAN": 7.01, "r²SCAN+rVV10": 7.05, "PBEsol": 7.32, "RPBE": 6.68, "HSE06": 6.87}, {"member": "O from atom 77, with 2 bonds to Si", "r²SCAN": 9.51, "r²SCAN+rVV10": 9.58, "PBEsol": 9.66, "RPBE": 8.73, "HSE06": 9.28}, {"member": "SiF₂ from atom 84, with 2 bonds to O", "note": "Its own record lists doubts.", "r²SCAN": 10.53, "r²SCAN+rVV10": 10.78, "PBEsol": 10.45, "RPBE": 9.26, "HSE06": 10.26}], "agreement": {"margin": 0.1, "all methods": {"on_each_member's_sign": {"agree": 3, "disagree": 0}, "on_each_pair's_order": {"agree": 3, "disagree": 0}}, "r²SCAN+rVV10 against r²SCAN": {"on_each_member's_sign": {"agree": 3, "disagree": 0}, "on_each_pair's_order": {"agree": 3, "disagree": 0}, "mean_difference": 0.12, "mean_absolute_difference_as_percent_of_the_mean_size": 1.3, "mean_absolute_difference_in_changes_between_members_as_percent_of_their_mean_size": 6.0}, "PBEsol against r²SCAN": {"on_each_member's_sign": {"agree": 3, "disagree": 0}, "on_each_pair's_order": {"agree": 3, "disagree": 0}, "mean_difference": 0.127, "mean_absolute_difference_as_percent_of_the_mean_size": 2.0, "mean_absolute_difference_in_changes_between_members_as_percent_of_their_mean_size": 11.1}, "RPBE against r²SCAN": {"on_each_member's_sign": {"agree": 3, "disagree": 0}, "on_each_pair's_order": {"agree": 3, "disagree": 0}, "mean_difference": -0.793, "mean_absolute_difference_as_percent_of_the_mean_size": 8.8, "mean_absolute_difference_in_changes_between_members_as_percent_of_their_mean_size": 26.7}, "HSE06 against r²SCAN": {"on_each_member's_sign": {"agree": 3, "disagree": 0}, "on_each_pair's_order": {"agree": 3, "disagree": 0}, "mean_difference": -0.213, "mean_absolute_difference_as_percent_of_the_mean_size": 2.4, "mean_absolute_difference_in_changes_between_members_as_percent_of_their_mean_size": 3.7}}}]}